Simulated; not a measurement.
{"formula": "Cd2VCl6", "space_group": "R-3", "property": "relaxed structure and formation energy", "method": {"name": "r²SCAN+U+rVV10 (U = 1 eV on V)", "program": "dft", "known_error": "On oxides and halides with a U in our tests, it missed measured formation enthalpies by 0.03 eV per atom and volumes by 2% on average. Its competing phases and elements may have used any of our builds. Put on one zero, their energies agreed within 0.13 meV per atom in nine of ten, but about one magnetic run in fifty ended in another state."}, "notes": ["A learned potential took the relaxation's first steps, and DFT finished it. No distortion of lower symmetry was looked for, except any that an order of spins or orbitals brings, so the crystal may be unstable against one.", "The hull is built from a list of measured and predicted phases of these elements, in the same method. Most of those were relaxed by a learned potential and then loosely by DFT, which in a few left the potential's cell as it was.", "The energies of the metals with a U, and of O₂, F₂ and Cl₂, each have a shift that is fitted to measured formation enthalpies.", "The formation energy is relative to hcp Cd, V's fitted energy and Cl₂'s fitted energy.", "Our list of phases has no other structure of this formula, so none was compared.", "Its gap is called direct or indirect in the zone of the magnetic cell, which is twice as large as the crystal's primitive cell and folds its bands.", "In our tests on five chlorides and bromides, the gap in r²SCAN with a U was up to 1.5 eV too narrow.", "r²SCAN+U+rVV10 can choose the wrong magnetic order, or give one to a crystal that really has none."], "structure": {"cell": {"a": 6.434, "c": 17.852}, "sites": [["Cd", "6c", 0, 0, 0.1901], ["V", "3a", 0, 0, 0], ["Cl", "18f", 0.0215, 0.3192, 0.084]], "relaxed_in": "r²SCAN+U+rVV10 (U = 1 eV on V)", "before_relaxation": {"source": "a calculated one from the Alexandria database", "space_group": "R-3", "cell": {"a": 6.609, "c": 18.028}, "sites": [["Cd", "6c", 0, 0, 0.1929], ["V", "3a", 0, 0, 0], ["Cl", "18f", 0.0132, 0.3052, 0.0833]]}}, "values": {"formation_energy_eV_per_atom": -1.396, "energy_above_hull_meV_per_atom": 48, "band_gap_eV": 2.3, "gap_is_direct": false, "least_direct_gap_eV": 2.36, "density_g_per_cm3": 3.8, "volume_Å3_per_atom": 23.7, "magnetic_order": "antiferromagnetic", "kind_of_order_is_decided_in_this_method": true, "net_moment_μB_per_formula_unit": 0.0, "dimensions_of_bonding": 3, "is_polar": false, "nearest_neighbours_Å": {"V–Cl": 2.49, "Cd–Cl": 2.56}, "neighbours": {"Cd": "6 Cl (3 at 2.56 and 3 at 2.75 Å) [CdCl₆ octahedron, angles 78 to 104°]", "V": "6 Cl at 2.49 Å [VCl₆ octahedron]", "Cl": "1 V at 2.49 Å and 2 Cd at 2.56 and 2.75 Å"}, "shortest_distances_of_other_pairs_Å": {"Cd–V": 3.39, "Cd–Cd": 3.81}, "lowest_mixture_of_other_formulas": [{"formula": "CdCl2", "space_group": "R-3m", "share_of_atoms": 0.667, "formation_energy_eV_per_atom": -1.354, "structure_is_from": "the Materials Project"}, {"formula": "VCl2", "space_group": "P-3m1", "share_of_atoms": 0.333, "formation_energy_eV_per_atom": -1.623, "structure_is_from": "the Materials Project"}], "energy_above_that_mixture_meV_per_atom": 48}, "notes_on_the_results": {"notes": ["The lowest orders that were compared lie within 1 meV per magnetic atom of each other, so in this method the crystal would order only below about 10 K, if at all, unless other pairs of spins couple more strongly.", "Through its 6 Cl, Cd shares a face with 1 V, edges with 3 Cd, and corners with 3 V. Through its 6 Cl, V shares faces with 2 Cd, and corners with 6 Cd.", "Occupations of the d shells' natural orbitals, out of 1 for each spin, with U = 1 eV on V: V, majority 0.99, 0.98 × 2, 0.16 × 2 and minority 0.13 × 2, 0.04, 0.03 × 2."]}, "run_times": {"relaxation_and_ground_state": ["The learned potential PET-OMat, first guess at the structure, which DFT may not use (9 atoms): 9 s on 4 vCPUs (AMD EPYC).", "r²SCAN+U+rVV10 single point, 4 runs (spin-polarised): from 8 s (9 atoms, 3×3×3 k-mesh, light settings) to 13 s (18 atoms, 16 k-points, light settings) on 4 vCPUs (Intel Xeon), summing to 44 s.", "r²SCAN+U+rVV10 single point, 4 runs (spin-polarised): from 5 s (18 atoms, 16 k-points, light settings) to 25 s (18 atoms, 108 k-points) on 16 vCPUs (Intel Xeon), summing to 54 s.", "r²SCAN+U+rVV10 relaxation (9 atoms, 50 k-points, spin-polarised, 6 steps): 7 s on 16 vCPUs (Intel Xeon).", "r²SCAN+U+rVV10 single point (9 atoms, 3×3×3 k-mesh, light settings): 23 s on 4 vCPUs (Intel Xeon).", "r²SCAN+U+rVV10 single point with band energies, 2 runs (18 atoms, 108 k-points, spin-polarised): 16 s (bands at 37 k-points) and 28 s (bands at 114 k-points) on 16 vCPUs (AMD EPYC).", "Together these used 33 vCPU-minutes."]}}